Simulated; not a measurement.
{"formula": "SrIrVO6", "space_group": "C2", "property": "Bader charges", "method": {"name": "r²SCAN, with Bader's analysis of the density", "program": "our DFT code", "known_error": "In our tests on over 100 crystals, our DFT code's and VASP's mean charges of an element differed by 0.01 e in the median, and by about 0.3 e at most, in perchlorates, where our DFT code's match a calculation with all the electrons."}, "notes": ["Sites are numbered by element in the order of the structure's list, and are given only where an element's atoms differ by 0.05 e or more.", "A Bader charge is not an oxidation state: in a salt it's usually smaller, and in an alloy it also counts how the atoms share the space.", "Our own script averages the atoms' charges, and gives any maximum of the density on a bond between two like atoms of a non-metal or metalloid to those atoms.", "The values leave out spin–orbit coupling.", "The remaining notes are on the crystal's structure and ground state.", "With spin–orbit coupling a gap in r²SCAN is usually too narrow, so it needn't be nearer the real one than the gap without.", "The magnetic orders were compared without spin–orbit coupling, which is strong on Ir, and can change which is lowest.", "r²SCAN can choose the wrong magnetic order, or give one to a crystal that really has none."], "caution": "The crystal's structure or ground state is in some doubt; see the notes after the results.", "structure": {"cell": {"a": 11.584, "b": 8.758, "c": 5.18, "beta": 114.58}, "sites": [["Sr", "2a", 0, 0, 0], ["Sr", "2b", 0, 0.4171, 0.5], ["Ir", "4c", 0.2466, 0.7893, 0.7307], ["V", "4c", 0.2274, 0.6322, 0.2111], ["O", "4c", 0.1475, 0.7795, 0.2961], ["O", "4c", 0.1479, 0.2468, 0.8754], ["O", "4c", 0.1501, 0.1616, 0.3927], ["O", "4c", 0.1503, 0.6294, 0.8235], ["O", "4c", 0.1521, 0.471, 0.2846], ["O", "4c", 0.1519, 0.9497, 0.7791]], "relaxed_in": "r²SCAN", "starting_structure": "a calculated one from the Alexandria database"}, "values": {"mean_charges_e": {"Sr": 1.71, "Ir": 2.06, "V": 2.31, "O": -1.01}, "charges_of_unlike_sites_e": {"O1": -0.99, "O2": -1.04, "O3": -1.05, "O4": -1.0, "O5": -1.02, "O6": -0.98}, "mean_basin_volumes_Å3": {"Sr": 17.1, "Ir": 11.7, "V": 6.4, "O": 14.0}}, "ground_state": {"method": "r²SCAN", "program": "our DFT code", "energy_above_hull_meV_per_atom": 115, "magnetic_order": "antiferromagnetic"}, "notes_on_the_results": {"notes": ["The remaining notes are on the crystal's structure and ground state.", "The crystal's relaxation began in space group P312 with 9 atoms in the primitive cell, and didn't keep that symmetry.", "The pattern of the opposed spins is in doubt, since the order that was lowest in rougher runs seems to lack a change of structure by which the ground state gained.", "Against the structure on which the magnetic orders were first compared, the lowest one's relaxation strains the crystal by up to 2.0% and shifts atoms by up to 0.38 Å.", "The ground state's band edges weren't searched for again with spin–orbit coupling, so its gap with that may be too wide.", "Without a U, the gap in r²SCAN of a compound with moments on an open d shell can be several times too narrow."]}, "run_times": {"this_property": ["Our DFT code, r²SCAN single point with Bader charges (36 atoms, 128 k-points, spin-polarised): 2.8 min on 16 vCPUs (AMD EPYC)."]}}